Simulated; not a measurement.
{"formula": "AlCrIrO6", "space_group": "P4_2nm", "property": "altermagnetism and spin splitting", "method": {"name": "r²SCAN+U (U = 1 eV on Cr)", "program": "dft", "known_error": "Its classing of a given order agreed with a second analysis for all 137 antiferromagnets in our tests, so it is as sure as the calculated order and structure."}, "notes": ["The values leave out spin–orbit coupling.", "The remaining notes are on the crystal's structure and ground state.", "With spin–orbit coupling a gap in r²SCAN+U is usually too narrow, so it needn't be nearer the real one than the gap without.", "The magnetic orders were compared without spin–orbit coupling, which is strong on Ir, and can change which is lowest.", "r²SCAN+U can choose the wrong magnetic order, or give one to a crystal that really has none."], "caution": "The crystal's structure or ground state is in some doubt; see the notes after the results.", "structure": {"cell": {"a": 4.436, "c": 8.898}, "sites": [["Al", "2a", 0, 0, 0], ["Cr", "2a", 0, 0, 0.3324], ["Ir", "2a", 0, 0, 0.6674], ["O", "4c", 0.1949, 0.1949, 0.8372], ["O", "4c", 0.196, 0.196, 0.1636], ["O", "4c", 0.1998, 0.1998, 0.498]], "relaxed_in": "r²SCAN+U (U = 1 eV on Cr)", "starting_structure": "a calculated one from the Alexandria database"}, "values": {"is_altermagnet": false, "largest_spin_moment_within_a_sphere_μB": 2.09, "best_other_order_less_best_altermagnet_meV_per_magnetic_atom": -75}, "ground_state": {"method": "r²SCAN+U", "program": "dft", "energy_above_hull_meV_per_atom": 15, "magnetic_order": "antiferromagnetic"}, "notes_on_the_results": {"notes": ["In the calculated order, spins are opposed in all of the Cr–Cr pairs at 4.44 Å and in half at 5.44 Å. The real crystal's pattern can be another.", "It isn't an altermagnet, since a translation takes one spin's atoms to the other's, which makes the two spins' bands the same at every k-point. Of the orders that were searched, the best altermagnet lies 75 meV per Cr higher.", "The remaining notes are on the crystal's structure and ground state.", "The crystal has moments on Ir, which has no U, and in our tests on such compounds so narrow a gap in r²SCAN+U was typically a seventh of HSE06's."]}}